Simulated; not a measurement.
{"material": "amorphous Ga₂Mg₂O₅ on GaN", "family": "amorphous insulators on GaN and silicon carbide", "design": {"channel": "GaN", "host": "Mg", "guest": "Ga", "share": 0.5, "nitrogen": 0}, "what": "one cell of amorphous Ga₂Mg₂O₅", "formula": "Ga28Mg28O70", "method": "Quenched from the melt with the learned potential PET-MAD, which also gave the vibrations, and relaxed with its cell in r²SCAN (our DFT code). The gap with vibrations is from one snapshot, so its difference from the gap at rest is noisy. A gap is at Γ. It passes over one filled level for every 20 anions, and up to as many empty ones that are spread over fewer than ten atoms. The optical permittivity is from r²SCAN in VASP.", "check_against_measurements": {"summary": "Barriers for holes were compared with 18 photoemission values from three groups, mostly of simple oxides on GaN. A change of insulator within one group's values was 0.63 eV off, against 1.03 eV for predicting no change, but among the metal oxides alone it was hardly better than predicting no change. Barriers for electrons failed the same check (1.6 eV off, no better than no change), and oxynitrides, the interface's own dipole and the other properties are unchecked.", "properties": {"barrier for holes": {"bar": "missed, with an error in a change of 0.63 eV, where 0.5 was allowed and predicting no change gives 1.03", "least_change_taken_as_resolved": "0.65 eV"}}, "failed": {"barrier for electrons": "an error in a change of 1.63 eV, against a bar of 0.50 and 1.60 for predicting no change"}}, "caveats": ["The hybrid's gaps of these glasses can miss those of real films by about 2 eV either way. Silica's is 9.9 eV against a measured 8.9 (Afanas'ev and Stesmans, 2000), and MgO's barriers on GaN are 2.3 eV for holes and 0.1 for electrons, against a measured 1.2 and 2.8 (Supardan and colleagues, 2019)."], "caution": "Some of these results are doubtful; see the notes after them.", "quench_ps": 13.8, "partly_crystallised": false, "density_g_cm3": 4.121, "optical_permittivity_zz": 3.157, "gap_ev": {"r2scan": 2.911, "hse06": 3.999, "dielectric_dependent_pbe0": 5.38, "dielectric_dependent_pbe0_with_vibrations": 5.125}, "cations": {"Ga": {"anions_around": 4.429, "median_bond_angstrom": 1.875}, "Mg": {"anions_around": 4.75, "median_bond_angstrom": 2.045}}, "largest_force_left_ev_angstrom": 0.037, "structure_from_learned_potential": {"lattice_angstrom": [[11.497, 0.0, 0.0], [0.0, 11.497, 0.0], [0.0, 0.0, 11.497]], "sites_fractional": [["Mg", 0.6927, 0.3108, 0.2409], ["O", 0.5352, 0.0024, 0.3343], ["O", 0.5059, 0.4452, 0.9256], ["O", 0.7023, 0.0515, 0.5455], ["O", 0.9583, 0.2901, 0.3911], ["O", 0.303, 0.0156, 0.4317], ["O", 0.7403, 0.1743, 0.3239], ["Mg", 0.4968, 0.5003, 0.7612], ["O", 0.4915, 0.5552, 0.1584], ["Mg", 0.3957, 0.0457, 0.8571], ["O", 0.9774, 0.2914, 0.9219], ["O", 0.1044, 0.3242, 0.715], ["O", 0.2829, 0.9012, 0.9539], ["O", 0.6676, 0.5484, 0.7578], ["Ga", 0.4644, 0.2565, 0.7004], ["O", 0.2246, 0.1848, 0.2987], ["Mg", 0.4198, 0.8939, 0.4188], ["Ga", 0.6846, 0.0898, 0.8939], ["Mg", 0.99, 0.3496, 0.5639], ["Mg", 0.9978, 0.7218, 0.1402], ["O", 0.5222, 0.1174, 0.7495], ["Mg", 0.3256, 0.0573, 0.593], ["Mg", 0.7052, 0.7146, 0.7967], ["Ga", 0.1992, 0.7621, 0.4011], ["Mg", 0.4708, 0.3595, 0.4807], ["Mg", 0.9242, 0.8986, 0.9209], ["Ga", 0.9887, 0.8097, 0.666], ["Mg", 0.882, 0.5474, 0.6733], ["O", 0.3406, 0.3331, 0.1193], ["Ga", 0.5078, 0.5831, 0.0014], ["Ga", 0.8133, 0.5117, 0.1621], ["Ga", 0.8689, 0.5856, 0.9427], ["Mg", 0.3985, 0.1395, 0.3435], ["O", 0.8121, 0.0333, 0.9808], ["Mg", 0.4492, 0.7029, 0.2386], ["Mg", 0.0608, 0.1825, 0.8108], ["Ga", 0.2626, 0.1716, 0.1378], ["O", 0.0809, 0.8568, 0.3489], ["O", 0.827, 0.3796, 0.6378], ["O", 0.0932, 0.4014, 0.224], ["Mg", 0.8564, 0.206, 0.0168], ["O", 0.8317, 0.3438, 0.1217], ["Ga", 0.6909, 0.4589, 0.6244], ["O", 0.4085, 0.1046, 0.1684], ["Mg", 0.2462, 0.3484, 0.6275], ["O", 0.5814, 0.7171, 0.945], ["Ga", 0.4874, 0.1892, 0.0533], ["O", 0.3399, 0.754, 0.4905], ["O", 0.9588, 0.5497, 0.0753], ["O", 0.4407, 0.6487, 0.6858], ["Mg", 0.7146, 0.7326, 0.0534], ["Ga", 0.8241, 0.9718, 0.1357], ["O", 0.7154, 0.4723, 0.2796], ["Ga", 0.2612, 0.8502, 0.1229], ["Ga", 0.8995, 0.1611, 0.3209], ["O", 0.9228, 0.1682, 0.7065], ["O", 0.83, 0.7428, 0.9258], ["O", 0.8568, 0.7612, 0.4228], ["O", 0.0005, 0.0606, 0.3904], ["Mg", 0.8562, 0.3118, 0.7912], ["O", 0.056, 0.0393, 0.9196], ["O", 0.7258, 0.5445, 0.0224], ["Ga", 0.4751, 0.8024, 0.6798], ["Ga", 0.6009, 0.9915, 0.6623], ["O", 0.5768, 0.3086, 0.1116], ["O", 0.1987, 0.4663, 0.9962], ["O", 0.164, 0.3538, 0.4696], ["Mg", 0.0074, 0.364, 0.0799], ["Ga", 0.9432, 0.91, 0.418], ["Ga", 0.0571, 0.0494, 0.0826], ["Mg", 0.6628, 0.3857, 0.9808], ["O", 0.8253, 0.6895, 0.1904], ["O", 0.1617, 0.7228, 0.0755], ["O", 0.7303, 0.006, 0.7639], ["O", 0.4634, 0.9395, 0.5875], ["Mg", 0.0726, 0.4339, 0.8438], ["O", 0.7282, 0.2481, 0.8978], ["O", 0.5646, 0.0573, 0.9969], ["Ga", 0.3991, 0.6135, 0.5352], ["O", 0.916, 0.1115, 0.1618], ["Mg", 0.3458, 0.3625, 0.9323], ["O", 0.1408, 0.5925, 0.8125], ["O", 0.0479, 0.8486, 0.8064], ["Mg", 0.1446, 0.6039, 0.6467], ["O", 0.4946, 0.2955, 0.3299], ["O", 0.0116, 0.5232, 0.5711], ["O", 0.9093, 0.4894, 0.8288], ["Mg", 0.5327, 0.9659, 0.1539], ["O", 0.3084, 0.7998, 0.2786], ["Ga", 0.1694, 0.9455, 0.8465], ["O", 0.1879, 0.9926, 0.1611], ["O", 0.2496, 0.0434, 0.7481], ["Ga", 0.2053, 0.4963, 0.4091], ["O", 0.1226, 0.6225, 0.3615], ["O", 0.8008, 0.9473, 0.3213], ["Ga", 0.2271, 0.4465, 0.1548], ["Mg", 0.1621, 0.0162, 0.3368], ["O", 0.3709, 0.1929, 0.9438], ["O", 0.3658, 0.6532, 0.9437], ["O", 0.6369, 0.8136, 0.6629], ["O", 0.4903, 0.5247, 0.4452], ["O", 0.3126, 0.4912, 0.2845], ["O", 0.4345, 0.831, 0.1061], ["O", 0.0933, 0.7465, 0.5642], ["Ga", 0.7452, 0.7887, 0.2919], ["Ga", 0.2061, 0.6288, 0.9505], ["O", 0.3653, 0.3703, 0.759], ["Ga", 0.4579, 0.4026, 0.2154], ["Ga", 0.8374, 0.056, 0.6459], ["O", 0.3749, 0.2293, 0.565], ["Ga", 0.6779, 0.0431, 0.3866], ["O", 0.9185, 0.932, 0.5825], ["O", 0.4634, 0.8883, 0.8143], ["O", 0.6901, 0.8794, 0.1444], ["Mg", 0.9836, 0.6457, 0.4589], ["O", 0.8606, 0.7158, 0.6865], ["O", 0.5993, 0.7355, 0.3359], ["Mg", 0.7511, 0.7408, 0.5582], ["O", 0.9622, 0.8927, 0.0948], ["Mg", 0.6392, 0.5732, 0.3849], ["Ga", 0.4318, 0.8037, 0.9449], ["O", 0.7332, 0.5757, 0.5241], ["O", 0.1196, 0.2041, 0.0819], ["Ga", 0.1087, 0.286, 0.3366], ["O", 0.2704, 0.5207, 0.5601], ["O", 0.5573, 0.3718, 0.6294]]}, "structure_after_r2scan": {"lattice_angstrom": [[11.415, -0.001, 0.254], [-0.001, 11.37, -0.003], [0.254, -0.003, 11.657]], "sites_fractional": [["Mg", 0.6864, 0.3075, 0.2392], ["O", 0.5342, 0.0046, 0.3373], ["O", 0.506, 0.4436, 0.9209], ["O", 0.7, 0.0548, 0.5481], ["O", 0.9562, 0.2949, 0.3898], ["O", 0.2983, 0.0164, 0.4349], ["O", 0.7369, 0.1776, 0.3285], ["Mg", 0.4948, 0.5024, 0.7598], ["O", 0.4916, 0.5582, 0.1507], ["Mg", 0.3905, 0.0471, 0.8594], ["O", 0.9878, 0.29, 0.9214], ["O", 0.1002, 0.3233, 0.7091], ["O", 0.2826, 0.9016, 0.9505], ["O", 0.6695, 0.5498, 0.753], ["Ga", 0.4599, 0.2584, 0.6965], ["O", 0.2255, 0.1856, 0.296], ["Mg", 0.42, 0.8953, 0.4222], ["Ga", 0.6925, 0.0877, 0.8977], ["Mg", 0.9928, 0.3518, 0.5606], ["Mg", 0.9961, 0.7179, 0.1381], ["O", 0.5138, 0.1208, 0.7489], ["Mg", 0.3215, 0.0583, 0.5933], ["Mg", 0.7073, 0.7184, 0.7974], ["Ga", 0.1973, 0.764, 0.4052], ["Mg", 0.4761, 0.3568, 0.477], ["Mg", 0.9276, 0.8987, 0.9241], ["Ga", 0.9878, 0.8151, 0.6635], ["Mg", 0.8793, 0.5456, 0.6801], ["O", 0.3441, 0.3373, 0.1222], ["Ga", 0.5069, 0.5841, 0.996], ["Ga", 0.8113, 0.5075, 0.1587], ["Ga", 0.8731, 0.5861, 0.9418], ["Mg", 0.3958, 0.1402, 0.3415], ["O", 0.8152, 0.0314, 0.9824], ["Mg", 0.4453, 0.6979, 0.2435], ["Mg", 0.0692, 0.1754, 0.8055], ["Ga", 0.2655, 0.1707, 0.1345], ["O", 0.081, 0.8593, 0.3527], ["O", 0.8291, 0.3743, 0.6408], ["O", 0.0953, 0.4078, 0.2251], ["Mg", 0.8625, 0.2072, 0.0171], ["O", 0.8405, 0.3412, 0.1279], ["Ga", 0.6939, 0.455, 0.6222], ["O", 0.4119, 0.103, 0.1715], ["Mg", 0.2455, 0.3489, 0.6242], ["O", 0.5854, 0.7194, 0.9426], ["Ga", 0.4898, 0.1875, 0.0543], ["O", 0.3397, 0.7526, 0.4869], ["O", 0.9617, 0.5506, 0.0693], ["O", 0.4373, 0.6481, 0.6824], ["Mg", 0.7132, 0.7309, 0.0542], ["Ga", 0.8232, 0.9704, 0.1367], ["O", 0.7037, 0.4713, 0.2732], ["Ga", 0.2615, 0.8474, 0.1267], ["Ga", 0.8969, 0.1676, 0.3178], ["O", 0.9256, 0.158, 0.7137], ["O", 0.8324, 0.7439, 0.9249], ["O", 0.8551, 0.7594, 0.4206], ["O", 0.9941, 0.0641, 0.3855], ["Mg", 0.8662, 0.3077, 0.7911], ["O", 0.0578, 0.0376, 0.9261], ["O", 0.7278, 0.5418, 0.0213], ["Ga", 0.4746, 0.8023, 0.6794], ["Ga", 0.5958, 0.9935, 0.6671], ["O", 0.5807, 0.3077, 0.1063], ["O", 0.2033, 0.4661, 0.0004], ["O", 0.1636, 0.3523, 0.4669], ["Mg", 0.0187, 0.3631, 0.0803], ["Ga", 0.9382, 0.9114, 0.4149], ["Ga", 0.0583, 0.0483, 0.0862], ["Mg", 0.6614, 0.3871, 0.9726], ["O", 0.8215, 0.686, 0.1895], ["O", 0.1645, 0.7197, 0.0778], ["O", 0.7249, 0.0063, 0.7641], ["O", 0.4604, 0.9398, 0.589], ["Mg", 0.0741, 0.4303, 0.8416], ["O", 0.7356, 0.2471, 0.9003], ["O", 0.5655, 0.0549, 0.9948], ["Ga", 0.3983, 0.6135, 0.5347], ["O", 0.9119, 0.1099, 0.1624], ["Mg", 0.3453, 0.3603, 0.9362], ["O", 0.1421, 0.5919, 0.8157], ["O", 0.0476, 0.8519, 0.8005], ["Mg", 0.1422, 0.6058, 0.6502], ["O", 0.4967, 0.2961, 0.3251], ["O", 0.0117, 0.5255, 0.5753], ["O", 0.9101, 0.486, 0.829], ["Mg", 0.5308, 0.9642, 0.1559], ["O", 0.3064, 0.8004, 0.279], ["Ga", 0.1697, 0.9436, 0.8482], ["O", 0.189, 0.9927, 0.1609], ["O", 0.2434, 0.0528, 0.7515], ["Ga", 0.2081, 0.4979, 0.4122], ["O", 0.1237, 0.6222, 0.3658], ["O", 0.7962, 0.9453, 0.3222], ["Ga", 0.2321, 0.4544, 0.1578], ["Mg", 0.1617, 0.0183, 0.3373], ["O", 0.362, 0.1873, 0.9599], ["O", 0.3688, 0.6539, 0.9363], ["O", 0.6371, 0.8145, 0.6616], ["O", 0.4893, 0.5227, 0.443], ["O", 0.3168, 0.4983, 0.2848], ["O", 0.4325, 0.8307, 0.1025], ["O", 0.0969, 0.7484, 0.5642], ["Ga", 0.7421, 0.7876, 0.2925], ["Ga", 0.2083, 0.6268, 0.95], ["O", 0.359, 0.3685, 0.7629], ["Ga", 0.4608, 0.4054, 0.2136], ["Ga", 0.8344, 0.0565, 0.6456], ["O", 0.375, 0.2313, 0.5635], ["Ga", 0.675, 0.0439, 0.3916], ["O", 0.9162, 0.9324, 0.5785], ["O", 0.4667, 0.8913, 0.8121], ["O", 0.6882, 0.8786, 0.1463], ["Mg", 0.9819, 0.6451, 0.4626], ["O", 0.8603, 0.7162, 0.6845], ["O", 0.5938, 0.7349, 0.3375], ["Mg", 0.752, 0.7373, 0.5595], ["O", 0.962, 0.8886, 0.0961], ["Mg", 0.6406, 0.5734, 0.3865], ["Ga", 0.4342, 0.807, 0.9434], ["O", 0.7352, 0.5714, 0.5196], ["O", 0.1182, 0.205, 0.0906], ["Ga", 0.109, 0.2896, 0.3336], ["O", 0.2683, 0.5194, 0.5612], ["O", 0.556, 0.3733, 0.6251]]}, "notes_on_the_results": {"known_limit": "Against 12 measured cases on GaN and SiC, ten of this method's conduction edges were within about 0.8 eV, as often high as low. MgO's was about 3 eV too low, and that of an oxide of Al and Ti 1.5 eV too high. So a change in the barrier for electrons between insulators was no better than predicting none. "}, "run_times": ["r²SCAN and HSE06 on the channel's crystal in our DFT code (4 atoms): 11 s on 16 vCPUs (Intel Xeon).", "melt, quench and vibrations of the glass with PET-MAD, 6 runs (126 atoms): 2,463 to 2,593 s each on 4 vCPUs (AMD EPYC).", "r²SCAN relaxation of the glass in our DFT code, 6 runs (126 atoms): 100 to 519 s each on 16 vCPUs (AMD EPYC).", "levels of the glass in our DFT code, once with HSE06 and twice with dielectric-dependent PBE0, 6 runs (126 atoms): 366 to 614 s each on 16 vCPUs (AMD EPYC, Intel Xeon).", "melt and quench of the insulator on the channel with PET-MAD, 10 runs (312 atoms): 720 to 2,148 s each on 16 vCPUs (AMD EPYC, Intel Xeon).", "r²SCAN relaxation of the stack in our DFT code, 10 runs (402 atoms): 338 to 691 s each on 16 vCPUs (AMD EPYC, Intel Xeon)."]}